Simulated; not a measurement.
{"formula": "Ba3HfSn2O9", "space_group": "P-3m1", "property": "phonon spectrum", "method": {"name": "harmonic phonons by finite displacements in r²SCAN", "program": "The DFT code for the forces and phonopy 4.13 for the interpolation, with our own scripts for the force constants and sums", "known_error": "In our tests of r²SCAN on insulators without moments, the highest optical frequency at Γ, without any longitudinal shift, was typically 1.3% from the measured one (91 crystals) and the entropy at 298 K 1.2% (62), with nine in ten within about 6 and 4%, but one soft polar mode was 30% too low."}, "notes": ["The force constants are from frozen waves at 4 distinct wavevectors, on a superlattice that is at least 11 Å across.", "The LO–TO splitting is from Born charges and ε∞ found by perturbation theory with r²SCAN.", "The sums over the modes are given whether or not the crystal survives to each temperature, and leave out anharmonicity and thermal expansion.", "An instability between the calculated wavevectors could be missed, as could a weak one to a uniform strain.", "The Debye temperature is that of a Debye spectrum with the same mean frequency, and can lie far from the usual one, which rests on the sound waves.", "The dispersion's lines are in the reciprocal axes of the conventional cell, and run from Γ up to the wave that doubles the primitive cell. A point with * is interpolated, which is least sure for the lowest branches, and can make a real mode imaginary. At ζ = 0 the longitudinal modes have their shift for that direction.", "The values leave out spin–orbit coupling.", "The remaining notes are on the crystal's structure and ground state.", "The gap in r²SCAN is typically 20 to 30% too narrow, by our tests."], "structure": {"cell": {"a": 5.862, "c": 7.181}, "sites": [["Ba", "1a", 0, 0, 0], ["Ba", "2d", "1/3", "2/3", 0.3303], ["Hf", "1b", 0, 0, 0.5], ["Sn", "2d", "1/3", "2/3", 0.833], ["O", "3e", 0.5, 0, 0], ["O", "6i", 0.1671, 0.8329, 0.6673]], "relaxed_in": "r²SCAN", "starting_structure": "a calculated one from the Alexandria database"}, "values": {"has_imaginary_modes": false, "highest_frequency_cm-1": 783, "optical_frequencies_at_gamma_cm-1": [99, 102, 102, 102, 106, 106, 124, 124, 125, 139, 146, 146, 158, 160, 160, 212, 221, 221, 239, 241, 241, 244, 259, 259, 260, 264, 264, 337, 337, 359, 359, 381, 404, 490, 490, 584, 584, 592, 594, 594, 738, 783], "frequencies_at_zone_boundary_cm-1": {"A": [69, 69, 75, 75, 90, 91, 91, 108, 111, 114, 114, 116, 137, 140, 140, 150, 150, 163, 214, 218, 227, 227, 252, 252, 257, 268, 268, 285, 285, 297, 297, 362, 367, 367, 416, 417, 513, 513, 551, 551, 610, 610, 719, 722, 782], "M": [83, 87, 89, 91, 93, 95, 98, 106, 112, 124, 138, 140, 154, 161, 175, 177, 194, 200, 209, 211, 216, 249, 254, 254, 270, 288, 289, 301, 303, 312, 319, 328, 328, 410, 413, 418, 517, 526, 545, 588, 595, 610, 718, 731, 767], "L": [90, 93, 93, 94, 96, 97, 98, 109, 119, 119, 142, 150, 152, 165, 171, 182, 185, 191, 210, 211, 244, 245, 264, 265, 268, 268, 273, 276, 277, 324, 328, 330, 336, 398, 416, 427, 493, 534, 586, 590, 592, 596, 702, 728, 770]}, "dispersion_cm-1": {"(ζ, 0, 0)": {"ζ = 0": [0, 0, 0, 99, 103, 103, 103, 106, 106, 124, 125, 135, 139, 146, 154, 158, 160, 160, 212, 221, 230, 239, 241, 241, 244, 259, 260, 264, 264, 336, 337, 359, 359, 381, 404, 407, 490, 495, 584, 584, 592, 594, 702, 738, 783], "ζ = 1/4*": [55, 55, 94, 95, 96, 100, 102, 104, 106, 129, 130, 132, 143, 161, 165, 172, 178, 191, 195, 210, 230, 234, 251, 253, 260, 264, 270, 273, 279, 331, 333, 341, 352, 400, 405, 413, 500, 525, 557, 565, 605, 607, 708, 736, 777], "ζ = 1/2": [83, 87, 89, 91, 93, 95, 98, 106, 112, 124, 138, 140, 154, 161, 175, 177, 194, 200, 209, 211, 216, 249, 254, 254, 270, 288, 289, 301, 303, 312, 319, 328, 328, 410, 413, 418, 517, 526, 545, 588, 595, 610, 718, 731, 767]}, "(ζ, ζ, 0)": {"ζ = 0": [0, 0, 0, 99, 103, 103, 103, 106, 106, 124, 125, 135, 139, 146, 154, 158, 160, 160, 212, 221, 230, 239, 241, 241, 244, 259, 260, 264, 264, 336, 337, 359, 359, 381, 404, 407, 490, 495, 584, 584, 592, 594, 702, 738, 783], "ζ = 1/3*": [86, 89, 89, 91, 91, 92, 107, 107, 113, 134, 134, 137, 162, 164, 164, 194, 194, 200, 209, 211, 211, 276, 277, 277, 277, 278, 278, 299, 303, 303, 316, 316, 324, 410, 416, 416, 495, 559, 559, 591, 591, 592, 726, 726, 762], "ζ = 1/2": [83, 87, 89, 91, 93, 95, 98, 106, 112, 124, 138, 140, 154, 161, 175, 177, 194, 200, 209, 211, 216, 249, 254, 254, 270, 288, 289, 301, 303, 312, 319, 328, 328, 410, 413, 418, 517, 526, 545, 588, 595, 610, 718, 731, 767]}, "(0, 0, ζ)": {"ζ = 0": [0, 0, 0, 99, 103, 103, 103, 106, 106, 124, 124, 139, 142, 146, 146, 158, 160, 160, 221, 221, 221, 239, 241, 241, 244, 259, 259, 264, 264, 337, 337, 359, 359, 379, 404, 411, 490, 490, 584, 584, 594, 594, 702, 739, 783], "ζ = 1/4*": [41, 41, 71, 92, 92, 102, 108, 109, 111, 111, 117, 117, 130, 130, 138, 160, 160, 187, 197, 225, 225, 233, 249, 249, 253, 261, 261, 268, 268, 322, 322, 364, 364, 369, 412, 414, 499, 499, 567, 567, 605, 605, 707, 734, 783], "ζ = 1/2": [69, 69, 75, 75, 90, 91, 91, 108, 111, 114, 114, 116, 137, 140, 140, 150, 150, 163, 214, 218, 227, 227, 252, 252, 257, 268, 268, 285, 285, 297, 297, 362, 367, 367, 416, 417, 513, 513, 551, 551, 610, 610, 719, 722, 782]}}, "density_of_states": {"bin_width_cm-1": 40, "percent_of_modes": [0, 2, 18, 10, 10, 7, 14, 7, 6, 2, 5, 0, 3, 3, 5, 3, 0, 2, 2, 2]}, "mean_frequency_cm-1": 293, "mean_frequency_by_element_cm-1": {"Ba": 108, "Hf": 169, "Sn": 221, "O": 385}, "debye_temperature_of_the_mean_frequency_K": 562, "widest_gap_cm-1": 92, "branch_groups": [{"branches": 36, "range_cm-1": [0, 427], "kinetic_energy_percent": {"O": 51, "Ba": 25, "Sn": 16}}, {"branches": 6, "range_cm-1": [490, 610], "kinetic_energy_percent": {"O": 98}}, {"branches": 2, "range_cm-1": [702, 739], "kinetic_energy_percent": {"O": 97}}, {"branches": 1, "range_cm-1": [762, 783], "kinetic_energy_percent": {"O": 98}}], "zero_point_energy_meV_per_atom": 54.5, "vibrational_free_energy_meV_per_atom": {"50 K": 54, "100 K": 52, "200 K": 40, "298 K": 19, "600 K": -83, "1000 K": -275}, "vibrational_entropy_J_per_K_mol_atoms": {"50 K": 1.8, "100 K": 6.8, "200 K": 16.5, "298 K": 24.1, "600 K": 39.7, "1000 K": 52.0}, "isochoric_heat_capacity_J_per_K_mol_atoms": {"50 K": 4.3, "100 K": 10.5, "200 K": 17.4, "298 K": 20.6, "600 K": 23.6, "1000 K": 24.4}, "isochoric_specific_heat_at_298_K_J_per_g_K": 0.317, "mean_on_site_force_constant_N_per_m": {"Ba": 108, "Hf": 373, "Sn": 411, "O": 172}, "rms_displacement_along_one_axis_at_298_K_Å": {"Ba": 0.075, "Hf": 0.052, "Sn": 0.05, "O": 0.087}, "rms_displacement_along_one_axis_at_0_K_Å": {"Ba": 0.035, "Hf": 0.026, "Sn": 0.028, "O": 0.06}, "rms_displacement_by_axis_at_298_K_Å": {"Ba": {"c": 0.075, "perpendicular to c": 0.075}, "Hf": {"c": 0.052, "perpendicular to c": 0.052}, "Sn": {"c": 0.05, "perpendicular to c": 0.05}, "O": {"c": 0.087, "perpendicular to c": 0.087}}}, "ground_state": {"method": "r²SCAN", "program": "dft", "energy_above_hull_meV_per_atom": 0, "magnetic_order": "none"}, "notes_on_the_results": {"notes": ["The optical frequencies at Γ are without the shift of the longitudinal modes, which takes none above the highest.", "The zone's boundary is listed only where a wave doubles the cell. The softest mode there has 63% of its kinetic energy on Ba and 24% on Hf, and moves the atoms mostly perpendicular to c. Ba moves furthest."]}, "run_times": {"this_property": ["r²SCAN single point (15 atoms, 144 k-points): 19 s on 4 vCPUs (AMD EPYC).", "r²SCAN single point, 52 runs: from 14 s (15 atoms, 144 k-points) to 55 s (30 atoms, 72 k-points) on 16 vCPUs (AMD EPYC), summing to 26 min.", "r²SCAN DFPT permittivity and Born charges with their ground state (15 atoms, 4×4×4 k-mesh, further k-points of its own for the field's response): 18 s on 16 vCPUs (AMD EPYC).", "phonopy, phonon spectrum and thermal properties from given force constants (15 atoms): 12 s on 4 vCPUs (Intel Xeon).", "phonopy, phonon density of states from given force constants (15 atoms): 2 s on 4 vCPUs (AMD EPYC).", "phonopy, phonon dispersion from given force constants (15 atoms): 1 s on 4 vCPUs (AMD EPYC).", "Together these used 7.0 vCPU-hours."]}}